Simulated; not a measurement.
{"formula": "Ni3Fe2Ti(PO4)6", "space_group": "R3", "property": "Bader charges", "method": {"name": "r²SCAN+U (U = 2.4 eV on Ni, 2.5 eV on Fe and 1.4 eV on Ti), with Bader's analysis of the density", "program": "our DFT code", "known_error": "In our tests on over 100 crystals, our DFT code's and VASP's mean charges of an element differed by 0.01 e in the median, and by about 0.3 e at most, in perchlorates, where our DFT code's match a calculation with all the electrons."}, "notes": ["Sites are numbered by element in the order of the structure's list, and are given only where an element's atoms differ by 0.05 e or more.", "A Bader charge is not an oxidation state: in a salt it's usually smaller, and in an alloy it also counts how the atoms share the space.", "Our own script averages the atoms' charges, and gives any maximum of the density on a bond between two like atoms of a non-metal or metalloid to those atoms.", "The remaining notes are on the crystal's structure and ground state.", "In our tests on oxides, the gap in r²SCAN with a U missed measured ones by 0.5 eV on average, and was about as often too wide as too narrow.", "r²SCAN+U can choose the wrong magnetic order, or give one to a crystal that really has none."], "caution": "The crystal's structure or ground state is in some doubt; see the notes after the results.", "structure": {"cell": {"a": 8.557, "c": 20.073}, "sites": [["Ni", "3a", 0, 0, 0], ["Ni", "3a", 0, 0, 0.2167], ["Ni", "3a", 0, 0, 0.5001], ["Fe", "3a", 0, 0, 0.3584], ["Fe", "3a", 0, 0, 0.8596], ["Ti", "3a", 0, 0, 0.7114], ["P", "9b", -0.0001, 0.7023, 0.1079], ["P", "9b", 0.0378, 0.3686, 0.2724], ["O", "9b", 0.0065, 0.8337, 0.784], ["O", "9b", 0.0063, 0.1791, 0.2898], ["O", "9b", 0.0041, 0.8004, 0.1709], ["O", "9b", 0.0176, 0.1975, 0.6669], ["O", "9b", 0.1424, 0.6818, 0.7132], ["O", "9b", 0.153, 0.4497, 0.2115], ["O", "9b", 0.164, 0.6744, 0.096], ["O", "9b", 0.1685, 0.4809, 0.5934]], "relaxed_in": "r²SCAN+U (U = 2.4 eV on Ni, 2.5 eV on Fe and 1.4 eV on Ti)", "starting_structure": "a calculated one from the Materials Project"}, "values": {"mean_charges_e": {"Ni": 1.52, "Fe": 2.06, "Ti": 2.46, "P": 3.9, "O": -1.44}, "charges_of_unlike_sites_e": {"O1": -1.47, "O2": -1.48, "O3": -1.39, "O4": -1.42, "O5": -1.43, "O6": -1.42, "O7": -1.44, "O8": -1.47}, "mean_basin_volumes_Å3": {"Ni": 8.3, "Fe": 8.3, "Ti": 6.8, "P": 2.8, "O": 14.8}}, "ground_state": {"method": "r²SCAN+U", "program": "our DFT code", "energy_above_hull_meV_per_atom": 110, "magnetic_order": "antiferromagnetic", "kind_of_order_is_decided_in_this_method": false}, "notes_on_the_results": {"notes": ["The remaining notes are on the crystal's structure and ground state.", "The magnetic order is undecided, since the lowest states are too close to rank with confidence.", "The Fe ions lie on a symmetry axis and, by a rough count from the net moment, may have their d level partly filled, and no run started from a Jahn–Teller distortion that alternates from ion to ion. So r²SCAN+U could have missed a gap that needs such a distortion, or an order of the orbitals or charges."]}, "run_times": {"this_property": ["Our DFT code, r²SCAN+U single point with Bader charges (72 atoms, 108 k-points, spin-polarised): 11 min on 16 vCPUs (Intel Xeon)."]}}